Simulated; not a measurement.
{"formula": "BaPdPtZn", "space_group": "R3m", "property": "plasma frequency and Fermi velocity", "method": {"name": "r²SCAN", "program": "The DFT code and BoltzTraP2 26.3.1", "known_error": "In our tests on 28 metals, its plasma frequencies missed the measured ones by 13% in the median and were mostly too high, most of all in the magnets Fe and FeSn, at 1.7 and 2.6 times the measured."}, "notes": ["BoltzTraP2 interpolated the bands from 264 irreducible k-points. The sums over the Fermi surface are at 300 K, without spin–orbit coupling. The plasma frequency is Drude's, unscreened. All electrons are taken to have one mean free path λ, which isn't calculated. Correlations that make electrons heavier are left out."], "values": {"plasma_frequency_eV": 4.53, "rms_fermi_velocity_1e5_m_per_s": 6.86, "resistivity_times_mean_free_path_1e-16_ohm_m2": 17.6, "lowest_plasma_frequency_eV": 2.99, "highest_plasma_frequency_eV": 5.12, "resistivity_times_mean_free_path_along_best_axis_1e-16_ohm_m2": 14.1, "resistivity_times_mean_free_path_along_worst_axis_1e-16_ohm_m2": 34.5}, "structure": {"cell": {"a": 4.454, "c": 16.409}, "sites": [["Ba", "3a", 0, 0, 0], ["Pd", "3a", 0, 0, 0.1934], ["Pt", "3a", 0, 0, 0.8044], ["Zn", "3a", 0, 0, 0.4929]], "relaxed_in": "r²SCAN", "starting_structure": "a calculated one from the Alexandria database"}, "ground_state": {"method": "r²SCAN", "program": "dft", "energy_above_hull_meV_per_atom": 71, "magnetic_order": "none"}, "notes_on_the_results": {"notes": ["The plasma frequency is 5.12 eV in the ab plane and 2.99 along c, with a root mean square of 4.53. On their own k-mesh, these sums have 0.39 states per eV and atom at the Fermi level.", "The resistivity times λ is 14.1 × 10⁻¹⁶ Ω m² in the ab plane and 34.5 along c, with a harmonic mean of 17.6."]}, "run_times": {"this_property": ["r²SCAN single point with band energies, 3 runs (4 atoms, 675 k-points): from 16 s (bands at 98 k-points) to 27 s (bands at 320 k-points) on 4 vCPUs (AMD EPYC), summing to 68 s.", "BoltzTraP2, band interpolation and Boltzmann transport, 2 runs (4 atoms, 2 bands): 5 s (98 irreducible k-points) and 5 s (264 irreducible k-points) on 4 vCPUs (AMD EPYC).", "Together these used 5.2 vCPU-minutes."]}}